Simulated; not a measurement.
{"material": "amorphous SiO₂/largely crystalline HfO₂ with an oxide layer of 50% In and 50% Sc", "family": "dipole layers between amorphous silica and largely crystalline hafnia", "design": {"dopant": "In", "codopant": "Sc", "share": 50}, "added_cations_1e14_per_cm2": {"In": 3.63, "Sc": 3.63}, "method": "Learned potentials made this structure. NEP89 quenched the two films, and PET-MAD relaxed them, and then, with every mass set to 25 u, melted the middle of the stack at 5000 K, held it at 3200 K for 4.5 ps, cooled it to 1400 K in 9 ps and then to 100 K, and relaxed it. r²SCAN at 500 eV (PAW, Γ point, dipole correction) then relaxed it for up to 12 steps, towards 0.12 eV/Å. Atoms tagged 0 stayed where the potentials put them, and those tagged 2 moved as one body. The undoped stacks' and crystalline oxides' values were calculated beforehand in the DFT code, with the same PAW files. A threshold shift is the vacuum step of a blank, which is the same stack with a layer of HfO₂, less this stack's.", "check_against_measurements": "This method missed its check: for six elements, differences between mean shifts were 0.32 V off, where 0.25 was allowed and predicting no change gives 0.44. That supports a large change's direction, and not its size. The other quantities are unchecked. No measured shift was compared for In. Measured with Sc alone, in other stacks: −0.05 V for a whole film of its oxide, with fixed charge taken out (Adachi et al., ECS Transactions 11(4), 157, 2007).", "limits": "There is no silicon channel, gate metal or fixed charge, and the layer was put at the interface by hand. The potentials have no explicit long-range electrostatics. PET-MAD's energies favour large dipoles more than r²SCAN's do, so it probably exaggerates differences between layers. The slab's free faces can set its gap. The melt's height is fixed by an assumed volume for each oxide, which the added thickness mostly repeats.", "note": "This is one small glass. Its step scatters from glass to glass by 0.6 to 1.2 V, depending on the layer, so only the mean of many is a prediction. A state's shares are as the DFT code divides it among the atoms, and another division would give other shares.", "zero_of_the_shifts": "The blank only adds HfO₂ to HfO₂, which should shift nothing, yet its vacuum step lies 0.26 ± 0.05 V from that of the stack with no layer, for an unknown cause. So the zero of these shifts is unsure by about that much, and those from the blank were mostly more negative than the measured ones. This layer's mean shift is negative from the blank and positive from the stack with no layer, so the calculation doesn't show which way it moves a threshold.", "threshold_shift_of_all_cells_V": {"mean": -0.08, "standard_error": 0.066, "cells": 127, "mean_from_the_stack_with_no_layer": 0.192}, "r2SCAN": {"vacuum_step_hafnia_less_silica_eV": -1.275, "slab_gap_eV": 3.513, "highest_filled_state_shares": {"O": 0.96, "Si": 0.0, "Hf": 0.04, "In": 0.0, "Sc": 0.0}, "lowest_empty_state_shares": {"O": 0.55, "Si": 0.04, "Hf": 0.08, "In": 0.3, "Sc": 0.03}, "threshold_shift_V": -0.549, "largest_force_left_eV_per_angstrom": 0.119, "dopants": {"In": {"effective_coordination_number": 4.8, "oxygen_bond_angstrom": 2.131, "share_of_its_oxygens_on_Si": 0.33, "share_of_its_oxygens_on_Hf": 0.78}, "Sc": {"effective_coordination_number": 4.54, "oxygen_bond_angstrom": 2.048, "share_of_its_oxygens_on_Si": 0.31, "share_of_its_oxygens_on_Hf": 0.69}}, "Si_O_Si_bridges": 43, "oxygens_on_one_Si": 10, "O_O_bonds": 0}, "structure_from_the_learned_potentials": {"cell_angstrom": [10.5, 10.5, 29.0], "elements": "O Si O O O O O O Si Si O O O Si O O O Si O O Si O O O Si Si O Si Si Si Si O O O O O O Si Si O Si O Si O O O O O Si Si O O O Si O O O Si O O Si O Si O O Si Si O O O O O Hf O O O Hf O O O O O O O O O Hf O Hf O O O O O O O Hf O O O O O Hf O Hf O O O Hf O Hf Hf Hf O O O Hf O Hf Hf O O O Hf Hf O Hf O Hf O O Hf O O O Hf O Hf Hf Hf O Hf O O O O O In In O Sc O Sc O O O In Sc O O Sc In O O", "tags": "11000011000111110101000110110001100010001001010111000100100101010110100021211122221122221212212211122111121222221212111121122122212211111212211111111111111111111111", "positions_angstrom": [[9.04, 4.043, 12.434], [0.793, 1.096, 9.347], [7.84, 9.416, 5.746], [8.157, 5.403, 7.535], [1.144, 0.239, 5.992], [3.814, 4.537, 5.733], [6.524, 9.134, 10.758], [6.551, 0.865, 9.804], [5.002, 1.686, 6.268], [2.759, 5.348, 6.696], [5.724, 2.92, 5.522], [4.844, 1.803, 12.654], [4.215, 9.775, 9.713], [4.81, 0.616, 13.747], [7.088, 5.763, 11.85], [7.976, 8.528, 12.807], [7.448, 3.324, 9.044], [8.642, 5.307, 11.527], [1.737, 1.59, 8.115], [3.271, 0.377, 14.404], [8.158, 5.497, 5.908], [0.932, 2.723, 5.794], [3.029, 6.828, 6.114], [9.024, 5.094, 9.954], [2.886, 9.535, 10.631], [9.995, 9.21, 8.798], [9.766, 8.623, 10.257], [1.487, 2.789, 11.633], [6.322, 9.556, 6.312], [4.019, 7.942, 6.73], [8.679, 4.283, 8.585], [5.212, 5.749, 10.089], [9.636, 6.45, 12.226], [1.177, 5.092, 6.594], [6.14, 9.698, 7.93], [0.122, 8.522, 5.75], [1.43, 1.675, 12.86], [4.744, 5.787, 8.592], [5.435, 4.437, 5.977], [9.903, 0.354, 8.848], [5.483, 5.721, 11.695], [5.652, 0.36, 5.652], [0.051, 3.935, 6.372], [7.734, 1.967, 16.489], [9.838, 3.474, 7.767], [5.295, 3.011, 10.221], [8.956, 8.503, 7.786], [1.646, 10.47, 10.153], [2.112, 0.223, 13.161], [6.227, 2.293, 9.15], [4.578, 7.365, 8.166], [5.369, 8.294, 5.898], [9.338, 4.465, 5.418], [6.937, 9.685, 12.24], [8.583, 6.984, 5.507], [2.973, 9.179, 6.639], [0.51, 2.305, 10.412], [1.333, 9.26, 6.596], [5.412, 1.902, 7.813], [2.98, 2.694, 11.032], [9.041, 8.372, 6.164], [5.599, 9.79, 13.219], [1.845, 1.586, 6.495], [7.731, 0.558, 12.57], [5.596, 4.886, 7.539], [4.468, 2.922, 11.572], [5.83, 9.939, 9.507], [3.397, 1.702, 6.085], [3.216, 10.27, 12.055], [3.217, 5.222, 8.278], [0.969, 8.95, 8.153], [6.674, 5.241, 5.278], [6.479, 7.706, 23.296], [9.618, 9.534, 20.072], [10.435, 5.968, 23.669], [9.797, 0.768, 17.94], [2.644, 6.198, 18.325], [9.479, 3.661, 17.768], [2.377, 9.464, 23.716], [5.182, 9.456, 23.665], [2.696, 4.209, 21.892], [10.476, 4.22, 21.706], [7.002, 10.342, 18.409], [3.866, 5.869, 19.972], [2.378, 5.958, 23.71], [7.952, 0.71, 21.905], [6.478, 0.707, 23.292], [7.624, 9.46, 23.722], [10.346, 3.986, 19.603], [10.483, 0.711, 21.709], [1.06, 9.529, 13.356], [10.428, 2.471, 23.66], [2.702, 0.709, 21.901], [2.372, 8.019, 10.94], [5.233, 7.701, 21.707], [7.954, 7.714, 21.911], [2.95, 0.054, 17.034], [9.076, 2.337, 20.054], [5.719, 1.202, 14.984], [5.225, 4.206, 21.699], [2.372, 2.463, 23.711], [10.497, 3.937, 15.298], [7.893, 1.542, 18.511], [8.646, 5.757, 14.925], [5.722, 2.644, 16.54], [10.484, 7.725, 21.716], [4.105, 1.738, 17.263], [7.948, 4.215, 21.899], [3.816, 5.958, 22.182], [7.619, 2.46, 23.711], [9.066, 5.964, 22.195], [1.228, 4.212, 23.289], [8.034, 7.597, 14.582], [5.231, 0.702, 21.704], [1.478, 7.578, 19.085], [5.181, 5.952, 23.661], [6.359, 8.725, 17.277], [2.158, 10.491, 18.858], [10.084, 7.683, 19.462], [1.522, 7.529, 15.384], [5.177, 2.459, 23.658], [1.62, 1.86, 16.862], [4.076, 4.444, 17.818], [1.234, 7.714, 23.299], [1.229, 0.713, 23.294], [9.136, 7.915, 17.721], [3.818, 9.459, 22.188], [7.624, 5.957, 23.72], [9.062, 2.464, 22.186], [10.009, 8.065, 14.881], [10.434, 9.472, 23.68], [3.812, 2.46, 22.181], [6.471, 3.073, 18.509], [6.266, 7.51, 15.453], [9.83, 0.791, 15.146], [10.301, 2.281, 16.354], [3.233, 6.832, 16.433], [6.474, 4.208, 23.287], [0.465, 0.59, 19.655], [9.07, 9.464, 22.2], [2.702, 7.712, 21.904], [5.114, 4.275, 19.579], [3.955, 2.79, 19.982], [0.772, 6.327, 16.703], [1.361, 4.318, 12.16], [1.48, 9.354, 16.287], [4.698, 4.379, 12.255], [7.819, 0.768, 14.617], [5.153, 5.993, 16.318], [7.794, 9.425, 15.746], [2.7, 2.862, 18.365], [5.659, 4.233, 15.51], [2.677, 6.368, 12.026], [1.594, 6.556, 13.642], [1.173, 2.436, 19.734], [4.563, 6.831, 12.39], [10.209, 8.478, 12.192], [9.612, 5.341, 16.553], [4.544, 9.411, 17.045], [1.492, 4.62, 18.609], [10.402, 4.936, 13.514], [9.826, 9.532, 16.477], [9.434, 5.836, 19.964], [5.954, 6.938, 18.035]]}, "structure_after_r2SCAN": {"cell_angstrom": [10.5, 10.5, 29.0], "elements": "O Si O O O O O O Si Si O O O Si O O O Si O O Si O O O Si Si O Si Si Si Si O O O O O O Si Si O Si O Si O O O O O Si Si O O O Si O O O Si O O Si O Si O O Si Si O O O O O Hf O O O Hf O O O O O O O O O Hf O Hf O O O O O O O Hf O O O O O Hf O Hf O O O Hf O Hf Hf Hf O O O Hf O Hf Hf O O O Hf Hf O Hf O Hf O O Hf O O O Hf O Hf Hf Hf O Hf O O O O O In In O Sc O Sc O O O In Sc O O Sc In O O", "tags": "11000011000111110101000110110001100010001001010111000100100101010110100021211122221122221212212211122111121222221212111121122122212211111212211111111111111111111111", "positions_angstrom": [[9.132, 3.983, 12.435], [0.801, 1.073, 9.344], [7.84, 9.416, 5.746], [8.157, 5.403, 7.535], [1.144, 0.239, 5.992], [3.814, 4.537, 5.733], [6.572, 9.094, 10.663], [6.473, 0.89, 9.844], [5.002, 1.686, 6.268], [2.759, 5.348, 6.696], [5.724, 2.92, 5.522], [4.917, 1.868, 12.565], [4.215, 9.757, 9.648], [4.933, 0.654, 13.633], [7.098, 5.584, 11.856], [7.994, 8.429, 12.692], [7.448, 3.324, 9.044], [8.675, 5.222, 11.53], [1.737, 1.59, 8.115], [3.409, 0.406, 14.327], [8.158, 5.497, 5.908], [0.932, 2.723, 5.794], [3.029, 6.828, 6.114], [9.051, 5.062, 9.954], [2.915, 9.513, 10.593], [9.995, 9.21, 8.798], [9.82, 8.631, 10.27], [1.515, 2.737, 11.589], [6.322, 9.556, 6.312], [4.019, 7.942, 6.73], [8.679, 4.283, 8.585], [5.211, 5.813, 10.092], [9.64, 6.403, 12.184], [1.177, 5.092, 6.594], [6.14, 9.698, 7.93], [0.122, 8.522, 5.75], [1.498, 1.633, 12.825], [4.744, 5.787, 8.592], [5.435, 4.437, 5.977], [9.903, 0.354, 8.848], [5.507, 5.716, 11.69], [5.652, 0.36, 5.652], [0.051, 3.935, 6.372], [7.886, 2.026, 16.297], [9.838, 3.474, 7.767], [5.296, 3.116, 10.17], [8.956, 8.503, 7.786], [1.658, 10.448, 10.151], [2.232, 0.207, 13.111], [6.214, 2.312, 9.146], [4.578, 7.365, 8.166], [5.369, 8.294, 5.898], [9.338, 4.465, 5.418], [7.031, 9.636, 12.134], [8.583, 6.984, 5.507], [2.973, 9.179, 6.639], [0.495, 2.272, 10.407], [1.333, 9.26, 6.596], [5.412, 1.902, 7.813], [2.982, 2.593, 10.93], [9.041, 8.372, 6.164], [5.692, 9.827, 13.094], [1.845, 1.586, 6.495], [7.9, 0.466, 12.43], [5.596, 4.886, 7.539], [4.433, 2.947, 11.487], [5.824, 9.94, 9.489], [3.397, 1.702, 6.085], [3.314, 10.284, 11.981], [3.217, 5.222, 8.278], [0.969, 8.95, 8.153], [6.674, 5.241, 5.278], [6.599, 7.754, 23.091], [9.75, 9.585, 19.857], [10.555, 6.015, 23.465], [9.926, 0.821, 17.75], [2.742, 6.272, 18.1], [9.582, 3.693, 17.608], [2.497, 9.511, 23.512], [5.302, 9.503, 23.461], [2.815, 4.256, 21.688], [10.596, 4.267, 21.502], [7.149, 10.417, 18.242], [3.934, 5.914, 19.781], [2.497, 6.006, 23.506], [8.071, 0.757, 21.7], [6.597, 0.754, 23.088], [7.743, 9.508, 23.518], [10.473, 4.034, 19.417], [10.602, 0.758, 21.505], [1.268, 9.442, 13.314], [10.547, 2.518, 23.456], [2.821, 0.756, 21.697], [2.444, 7.987, 10.905], [5.352, 7.748, 21.503], [8.074, 7.761, 21.707], [3.088, 0.138, 16.851], [9.213, 2.375, 19.862], [5.872, 1.237, 14.839], [5.345, 4.253, 21.495], [2.491, 2.51, 23.507], [10.695, 4.036, 15.226], [8.024, 1.618, 18.319], [8.75, 5.776, 14.899], [5.865, 2.717, 16.349], [10.604, 7.772, 21.512], [4.229, 1.836, 17.049], [8.068, 4.262, 21.695], [3.935, 6.005, 21.978], [7.738, 2.508, 23.506], [9.186, 6.011, 21.991], [1.348, 4.26, 23.085], [8.138, 7.602, 14.492], [5.35, 0.75, 21.5], [1.597, 7.642, 18.905], [5.3, 5.999, 23.457], [6.484, 8.792, 17.138], [2.29, 10.574, 18.665], [10.21, 7.732, 19.279], [1.704, 7.624, 15.174], [5.296, 2.506, 23.454], [1.739, 1.916, 16.668], [4.186, 4.537, 17.617], [1.353, 7.761, 23.095], [1.348, 0.76, 23.09], [9.273, 7.893, 17.509], [3.937, 9.507, 21.984], [7.743, 6.004, 23.516], [9.181, 2.511, 21.982], [10.127, 8.103, 14.676], [10.553, 9.519, 23.476], [3.932, 2.507, 21.977], [6.58, 3.141, 18.305], [6.361, 7.591, 15.324], [9.978, 0.835, 14.959], [10.422, 2.332, 16.171], [3.386, 6.934, 16.221], [6.593, 4.255, 23.083], [0.591, 0.657, 19.465], [9.19, 9.511, 21.996], [2.822, 7.759, 21.7], [5.226, 4.36, 19.381], [4.078, 2.866, 19.768], [0.958, 6.457, 16.517], [1.442, 4.269, 12.102], [1.616, 9.417, 16.128], [4.518, 4.442, 12.148], [7.962, 0.796, 14.458], [5.288, 6.043, 16.161], [7.936, 9.46, 15.61], [2.821, 2.942, 18.158], [5.776, 4.293, 15.303], [2.8, 6.284, 11.933], [1.642, 6.547, 13.478], [1.306, 2.5, 19.534], [4.658, 6.858, 12.419], [10.327, 8.399, 12.19], [9.789, 5.44, 16.488], [4.691, 9.505, 16.888], [1.581, 4.696, 18.378], [10.522, 4.951, 13.448], [9.974, 9.571, 16.305], [9.554, 5.882, 19.758], [6.087, 6.99, 17.888]]}, "run_times": ["melt and quench of 2 cells with the learned potential PET-MAD, 64 runs (164 atoms): 2,557 to 7,213 s each on 4 vCPUs (AMD EPYC, Intel Xeon).", "r²SCAN relaxation, 128 runs (164 atoms): 101 to 719 s each on 16 vCPUs (AMD EPYC, Intel Xeon).", "HSE06 single point, 4 runs (164 atoms): 594 to 761 s each on 16 vCPUs (AMD EPYC, Intel Xeon)."]}